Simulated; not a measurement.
{"formula": "Mn2N", "space_group": "P4_2/mnm", "property": "altermagnetism and spin splitting", "method": {"name": "r²SCAN", "program": "dft", "known_error": "Its classing of a given order agreed with a second analysis for all 137 antiferromagnets in our tests, so it is as sure as the calculated order and structure."}, "notes": ["The remaining notes are on the crystal's structure and ground state.", "r²SCAN can give a metal moments that are too large, or that the real one lacks, and can choose the wrong order.", "r²SCAN's large moments on Mn made several metals' volumes over 5% too large in our tests."], "structure": {"cell": {"a": 4.81, "c": 2.951}, "sites": [["Mn", "4f", 0.2972, 0.2972, 0], ["N", "2a", 0, 0, 0]], "relaxed_in": "r²SCAN", "starting_structure": "a calculated one from the Alexandria database"}, "values": {"is_altermagnet": false, "largest_spin_moment_within_a_sphere_μB": 3.23, "best_other_order_less_best_altermagnet_meV_per_magnetic_atom": -35}, "measured": ["Measured on Mn2N (orthorhombic, Pbcn): ordered moment 1.6 μB (for Mn, 120 K)."], "ground_state": {"method": "r²SCAN", "program": "dft", "energy_above_hull_meV_per_atom": 5, "magnetic_order": "antiferromagnetic"}, "notes_on_the_results": {"notes": ["In the calculated order, spins are opposed in all of the Mn–Mn pairs at 2.76 Å and in half at 2.86 Å. The real crystal's pattern can be another.", "It isn't an altermagnet, since a translation takes one spin's atoms to the other's, which makes the two spins' bands the same at every k-point. Of the orders that were searched, the best altermagnet lies 35 meV per Mn higher.", "The remaining notes are on the crystal's structure and ground state.", "The crystal's relaxation began in space group Pnnm with 6 atoms in the primitive cell, and ended within 0.03 Å of the higher symmetry of space group P4_2/mnm."]}}